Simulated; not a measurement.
{"formula": "ThCu4Si3", "space_group": "P4/mmm", "property": "Bader charges", "method": {"name": "r²SCAN, with Bader's analysis of the density", "program": "our DFT code", "known_error": "In our tests on over 100 crystals, our DFT code's and VASP's mean charges of an element differed by 0.01 e in the median, and by about 0.3 e at most, in perchlorates, where our DFT code's match a calculation with all the electrons."}, "notes": ["Sites are numbered by element in the order of the structure's list, and are given only where an element's atoms differ by 0.05 e or more.", "A Bader charge is not an oxidation state: in a salt it's usually smaller, and in an alloy it also counts how the atoms share the space.", "Our own script averages the atoms' charges, and gives any maximum of the density on a bond between two like atoms of a non-metal or metalloid to those atoms.", "Electrons between the atoms, as in an electride, count as an atom's unless the density has a maximum there.", "The values leave out spin–orbit coupling."], "values": {"mean_charges_e": {"Th": 1.77, "Cu": -0.17, "Si": -0.36}, "charges_of_unlike_sites_e": {"Si1": -0.03, "Si2": -0.52}, "mean_basin_volumes_Å3": {"Th": 21.1, "Cu": 13.6, "Si": 16.1}}, "structure": {"cell": {"a": 4.068, "c": 7.49}, "sites": [["Th", "1a", 0, 0, 0], ["Cu", "4i", 0, 0.5, 0.3284], ["Si", "1b", 0, 0, 0.5], ["Si", "2h", 0.5, 0.5, 0.1592]], "relaxed_in": "r²SCAN", "starting_structure": "a calculated one from the Alexandria database"}, "ground_state": {"method": "r²SCAN", "program": "our DFT code", "energy_above_hull_meV_per_atom": 24, "magnetic_order": "none"}, "run_times": {"this_property": ["Our DFT code, r²SCAN single point with Bader charges (8 atoms, 720 k-points): 26 s on 4 vCPUs (Intel Xeon)."]}}